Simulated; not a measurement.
{"formula": "CsNi(CN)2Cl", "space_group": "I4/mmm", "property": "lattice thermal conductivity", "of": {"temperature_K": 300}, "method": {"name": "the phonons' Boltzmann equation with three-phonon, four-phonon and isotope scattering but none by spins, and wave-like tunnelling between branches, on forces from r²SCAN", "program": "The DFT code, phono3py 4.13 and FourPhonon 1.3, with our own scripts for the force constants", "known_error": "In our tests near 300 K, some in PBEsol, crystals that were too anharmonic for this method or had imaginary modes came out at 0.3 to 4 times the measured value."}, "notes": ["The crystal is taken as perfectly ordered, and any mixing of its elements on one kind of site, as in a solid solution, would usually lower the conductivity, and greatly if their masses differ widely.", "Wavevectors q are in the reciprocal axes of the conventional cell.", "The remaining notes are on the crystal's structure and ground state.", "r²SCAN can choose the wrong magnetic order, or give one to a crystal that really has none."], "caution": "Some of these results are doubtful; see the notes after them.", "values": {"conductivity_W_per_m_K": null}, "structure": {"cell": {"a": 7.095, "c": 11.077}, "sites": [["Cs", "4d", 0, 0.5, 0.25], ["Ni", "2a", 0, 0, 0], ["Ni", "2b", 0, 0, 0.5], ["C", "8h", 0.1825, 0.1825, 0], ["N", "8h", 0.2983, 0.2983, 0], ["Cl", "4e", 0, 0, 0.2771]], "relaxed_in": "r²SCAN", "starting_structure": "a calculated one from the Open Quantum Materials Database"}, "ground_state": {"method": "r²SCAN", "program": "dft", "energy_above_hull_meV_per_atom": 149, "magnetic_order": "antiferromagnetic"}, "notes_on_the_results": {"notes": ["The conductivity isn't settled, since the calculation gives its phonons a mean width of 10.4% of their frequencies, which is too wide for the method, whose limit is 8%. That width may be the method's error, since the crystal has stiff bonds, with phonons up to 2224 cm⁻¹, and where such bonds swing, as in a molecular ion, this method can overstate four-phonon scattering. Without four-phonon scattering, whose calculated rates are unsure once they are so high, the mean width would be 3.3%. The fitted force constants give no imaginary phonon.", "The solution itself came to 1.21 W/(m K), as a mean over directions. That and the figures below may be far off, and count as no values. In our tests, crystals that were too anharmonic mostly came out at 0.4 to 0.9 times their measured conductivities, but CuI at 4 times. The force constants were fitted to the forces in 38 randomly displaced supercells, with Born charges found by perturbation theory with PBEsol+U, on the crystal as relaxed in that, with a U of 6.2 eV on Ni.", "By direction, the solution came to 1.60 W/(m K) in the plane of a and b, and 0.42 along c.", "The forces are those of the antiferromagnetic state that was calculated, at 0 K. Its spins then have less symmetry than the crystal, so the fit averages the force constants over their domains, and misses the harmonic forces by 1.2%. Heat that the spins carry is left out, and so is their scattering of phonons. That scattering would lower the lattice's part, above all where the spins are disordered. In our test at 300 K, MnF₂, MnO and MnTe, and NiO and Fe₂O₃ with a U, came out at 0.7 to 1.4 times their measured conductivities, but Cr₂O₃ at 3.4 times.", "The heat capacity is 1.63 MJ/(m³ K). In displacements as large as classical thermal motion's, the cubic forces are 17% of the harmonic ones. The strongest bonds set that figure, which says little of a loosely held atom. Over all the modes, most of which carry little heat, the phonons' widths are on average 10.4% of their frequencies, and would be 3.3% without four-phonon scattering. Four-phonon collisions make 36% of the scattering of those that carry the heat.", "Half of the heat is carried by phonons below 87 cm⁻¹, and nine tenths below 223, in a spectrum that reaches 2224 and whose widest gap runs from 575 to 2186. Half is carried by free paths of over 2.7 nm, in modes that hold 4.4% of the heat capacity. Half is carried by phonons that are faster than 2.6 km/s, and half by those that live longer than 0.95 ps. These medians follow whichever modes still carry the heat, so more scattering can raise them. Those figures are of the mean over directions. In the worst one, half of the heat is carried by modes that hold 0.16% of the heat capacity, and the carriers' velocities have a median component that way of 1.3 km/s, and their lifetimes a median of 5.4 ps. In the best, those are 2.5%, 2.3 km/s and 0.84 ps.", "By frequency, in steps of 25 cm⁻¹ from zero, the shares of the heat are 15, 17, 10, 17, 8, 4, 4, 8, 9 and 6%, with 3% above 250. By branch, counted from the lowest at each wavevector, the first 6 carry 9, 11, 9, 1, 2 and 1%, and the other 36 together 67%.", "These are the 8 modes with the largest shares of the heat on this mesh of 490 wavevectors, each with its number of equivalent wavevectors, its frequency, speed and lifetime, and their joint share: branch 3 at q = (1/7, 0, 1/5), ×8, 33 cm⁻¹, 3.1 km/s, 5.5 ps, 2.4%; branch 3 at q = (1/7, 0, 0), ×4, 33 cm⁻¹, 3.7 km/s, 6.2 ps, 2.3%; branch 2 at q = (1/7, 0, 1/5), ×8, 24 cm⁻¹, 2.4 km/s, 9.2 ps, 2.3%; branch 2 at q = (1/7, 0, 0), ×4, 23 cm⁻¹, 2.6 km/s, 11 ps, 2.2%; branch 3 at q = (0, 0, 1/5), ×2, 18 cm⁻¹, 2.7 km/s, 24 ps, 2.0%; branch 1 at q = (1/7, 0, 1/5), ×8, 18 cm⁻¹, 2.0 km/s, 11 ps, 2.0%; branch 9 at q = (2/7, 1/7, 4/5), ×16, 70 cm⁻¹, 4.4 km/s, 1.2 ps, 1.5%; branch 9 at q = (3/7, 2/7, 2/5), ×16, 78 cm⁻¹, 4.1 km/s, 1.1 ps, 1.1%. The modes nearest Γ also stand for the longer waves that the mesh misses, so their shares, and those of the lowest frequencies, depend on the mesh. The four-phonon rates are sampled at random, so the lifetime and share of a mode that is scattered mostly that way can be far off.", "It would be 63% higher without four-phonon scattering, 1% higher with one isotope of each element, and 1% lower by relaxation times, which treat every collision as resisting the flow. Tunnelling between modes gives 29% of it, or 0.35 W/(m K), which is left out of the shares of the heat above. Our own correction for the longest sound waves, which phono3py's mesh samples poorly, gives 5% of the conductivity. In grains of 100 nm, whose walls scatter every phonon, it is 1.15 W/(m K), or 95% as much. That includes 0.35 W/(m K) of tunnelling, which was calculated again with the walls' scattering added to the modes' widths. Of the heat in those grains, tunnelling aside, half is carried below 94 cm⁻¹ and nine tenths below 224, and the lowest three branches carry 25%. With tunnelling, the conductivity within such a grain is 1.54 W/(m K) along a, 1.54 along b and 0.36 along c. Tunnelling isn't calculated again for the mean values without four-phonon scattering and with one isotope of each element, but is held at 0.35 W/(m K).", "By the fitted force constants, the lowest optical mode at Γ is 37 cm⁻¹, moving the atoms mostly along c, with 100% of its kinetic energy on Cs; and the lowest mode of the waves that double the cell, at the zone-boundary point q = (0, 0, 1), is 30 cm⁻¹, moving the atoms mostly perpendicular to c, with 87% of its kinetic energy on Cs and 12% on Cl. Under 40 cm⁻¹ the fit can be off by tens of cm⁻¹, and can hide a weak instability. A mode can be low because its atoms are heavy, so these shares needn't show which atom is held most loosely.", "At 300 K its phonons are strongly damped. Heat then also shifts their frequencies, which is left out, and can change the value by a third or more. The widths and the four-phonon share may be too high, and the conductivity too low, since the crystal has stiff bonds, with phonons up to 2224 cm⁻¹, and where such bonds swing, as in a molecular ion, this method can overstate four-phonon scattering.", "A separate calculation of its harmonic spectrum, by frozen waves, found no imaginary mode at its own wavevectors.", "The remaining notes are on the crystal's structure and ground state.", "Without a U, the gap in r²SCAN of a compound with moments on an open d shell can be several times too narrow."]}, "run_times": {"this_property": ["Drawing of randomly displaced supercells: 2 s on 4 vCPUs (AMD EPYC).", "r²SCAN single point, 5 runs (spin-polarised): from 22 s (112 atoms, 2 k-points) to 96 s (140 atoms, 4 k-points) on 16 vCPUs (Intel Xeon), summing to 4.3 min.", "r²SCAN single point, 34 runs (spin-polarised): from 33 s (112 atoms, 1 k-point) to 3.6 min (140 atoms, 2 k-points) on 4 vCPUs, summing to 52 min.", "r²SCAN single point, 3 runs (2 k-points, spin-polarised): from 4 s (112 atoms) to 4 s (140 atoms) on one H100 GPU, summing to 12 s.", "PBEsol+U single point, 3 runs (28 atoms, spin-polarised): from 34 s (25 k-points) to 54 s (81 k-points) on 4 vCPUs, summing to 2.0 min.", "PBEsol+U search for the lowest filling of the orbitals (28 atoms, 4 k-points, spin-polarised, light settings): 39 s on 4 vCPUs (Intel Xeon Platinum 8488C).", "PBEsol+U relaxation (28 atoms, 25 k-points, spin-polarised, 5 steps): 14 s on 16 vCPUs (AMD EPYC).", "PBEsol+U single point with band energies, 3 runs (28 atoms, 81 k-points, spin-polarised): from 61 s (bands at 22 k-points) to 2.1 min (bands at 34 k-points) on 4 vCPUs (Intel Xeon 6975P-C), summing to 4.7 min.", "PBEsol+U DFPT permittivity and Born charges with their ground state (28 atoms, 24 k-points, further k-points of its own for the field's response, spin-polarised): 7.2 min on 4 vCPUs (Intel Xeon Platinum 8375C).", "phono3py and FourPhonon, phonon Boltzmann transport with three-phonon scattering and randomly sampled four-phonon processes, after a fit of force constants to given forces (14 atoms, 490 three-phonon q-points): 2.0 min on 16 vCPUs (Intel Xeon).", "Together these used 6.2 vCPU-hours and 12 s of an H100."]}}